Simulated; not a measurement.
{"step": "SiH2Cl* → SiHCl* + H*", "face": "NiSi(111)", "about": "Part of a network of reactions for the thermal atomic layer deposition of NiSi on itself. The slab was cut from the crystal at rev-vdW-DF2's lattice (a = 5.156, b = 3.364, c = 5.600 Å), and is 8.2 Å thick, with its lowest 57% of atoms held and Ni and Si outermost. In rev-vdW-DF2 it had the lowest surface energy, by only 1 to 3%, of 39 endings of 9 low-index faces that aren't polar, each in its smallest cell, at chemical potentials midway between those of the film's equilibria with its two neighbouring solids. In rev-vdW-DF2's tests of this slab with Cl, CO and an adatom, a finer k-mesh than the energies' moved an energy of adsorption by up to 0.01 eV (0.8%), a wider cell (where the site was the same) by 0.009 eV (0.7%), and more held layers by 0.03 eV (2.3%), where the percentages are of those energies' mean size.", "method": "Plane-wave PAW DFT in our DFT code. rev-vdW-DF2 made the structures and vibrations, from starts that learned potentials proposed, and r²SCAN+rVV10, optB88-vdW and RPBE are single points on those structures. optB88-vdW is close kin to rev-vdW-DF2, so their agreement shows little, and RPBE has no dispersion, so it binds large fragments too weakly. A star marks what is adsorbed. Each fragment is alone in its cell on a clean face, where a film that grows is crowded and rough. Energies are electronic, with no zero-point energy unless they say so. The slab is Ni42Si48, with its lowest 51 atoms held, in a cell of 1.16 nm² by 25 Å, with a dipole correction. Its k-mesh is 2×2 shifted for structures and 3×3 shifted for energies, which are extrapolated from a Gaussian smearing of 0.2 eV. Each energy had a search for lower electronic states. rev-vdW-DF2's also tested for a magnet, and the other methods have spin only where it found one. Wavenumbers are with the slab held still, so by the reduced mass the stretch of a bond to one of its atoms is too low, by up to about half where that atom is much the lighter. Reactants and products are each at their lowest found, and apart, from runs that aren't among those timed here. Atoms count as bonded within 1.22 times the sum of their covalent radii plus 0.1 Å, and hollows of different stacking aren't told apart.", "search": "The learned potential PET-MAD began 18 scans and 40 guesses with the bonds half made, and refined the lowest, which it also tried at 24 other places. Another learned potential climbed from 32 copies of the lowest tops. DFT tried 2 of the lowest paths, and a lower one may exist. Moves between sites and conformers are taken to be faster than the step. One calculator jumped between all these structures, which is the likely cause of any warning on its trajectory's energy.", "known_errors": ["Against 15 barriers of small molecules on Ru, Rh, Ir and NiAl, derived from measurements (three are those of functionals that match molecular beams, one of them RPBE), the mean absolute error was 0.41 eV (46% of the mean size) in rev-vdW-DF2, 0.50 (55%) in r²SCAN+rVV10, 0.35 (39%) in optB88-vdW and 0.16 (18%) in RPBE. On average rev-vdW-DF2 put the 7 from the gas 0.56 eV (77%) too low, the 5 splittings on the surface 0.29 eV (31%) too low and the 3 recombinations 0.28 eV (22%) too high. In rev-vdW-DF2, 29 differences between them of over 0.2 eV (0.87 on average) were 58% off, and 86% had the right sign. So rev-vdW-DF2 missed our pass mark (0.2 eV and 25%, with differences under 50% off and 85% right in sign). RPBE met it. Trends between faces are barely tested. No measured case had a halogen, a precursor or a large ligand, or was on Mo or a silicide.", "A random 162 steps were searched again on PET-MAD alone, about three times as hard and from another seed. In rev-vdW-DF2 its top was over 0.1 eV lower (about 14% of a typical barrier) in 24, and that much higher in 11. Only 10 of the lower ones were converged saddles that lead to the products, and those were at most 0.5 eV lower.", "As a test of the program alone, VASP made r²SCAN+rVV10 single points on the same structures for 1099 steps of smaller fragments without spin. Its barriers differed from our DFT code's by a mean 0.004 eV (0.6% of their mean size), and by at most 0.03."], "outcome": "The top is a saddle that was converged on DFT's forces, with a negative curvature along its mode. DFT relaxations from its two sides gave the structures before and after it. Those could stop at 0.05 eV/Å, so either may be a shelf and no true minimum.", "top_above_the_reactants_eV": {"rev-vdW-DF2": 0.47, "r²SCAN+rVV10": 0.36, "optB88-vdW": 0.6, "RPBE": 0.51, "range": "0.24 eV, 49% of their mean size (0.24 eV without RPBE)"}, "reaction_energy_eV": {"rev-vdW-DF2": -0.5, "r²SCAN+rVV10": -0.61, "optB88-vdW": -0.44, "RPBE": -0.53, "range": "0.17 eV, 33% of their mean size (0.17 eV without RPBE)", "signs": "agree"}, "rates": {"about": "By transition-state theory, at kT/h over the highest in free energy of the top and the two sides, with no tunnelling, diffusion or count of equivalent paths. Where two fragments meet, a constant is per site, and is to be multiplied by both coverages. The adsorbate's atoms vibrate harmonically on a rigid slab, with imaginary modes and those under 50 cm⁻¹ raised to that, which understates the entropy of what is loosely bound.", "°C": [200, 300, 400], "forward": {"rev-vdW-DF2_zero_point_change_to_the_top_eV": -0.07, "rev-vdW-DF2_prefactor_over_the_top_at_300_°C_per_s": "2.6e+12", "log10_rate_constant_per_s": {"rev-vdW-DF2": [8.2, 8.9, 9.5], "r²SCAN+rVV10": [9.3, 9.8, 10.3], "optB88-vdW": [6.7, 7.8, 8.5], "RPBE": [7.7, 8.6, 9.2], "range": [2.6, 2.0, 1.8], "range_without_RPBE": [2.6, 2.0, 1.8]}}, "backward": {"rev-vdW-DF2_zero_point_change_to_the_top_eV": -0.05, "rev-vdW-DF2_prefactor_over_the_top_at_300_°C_per_s": "7.8e+12", "log10_rate_constant_per_s": {"rev-vdW-DF2": [3.1, 4.9, 6.1], "r²SCAN+rVV10": [3.0, 4.8, 6.0], "optB88-vdW": [2.3, 4.2, 5.5], "RPBE": [2.4, 4.3, 5.6], "range": [0.8, 0.7, 0.6], "range_without_RPBE": [0.8, 0.7, 0.6]}}}, "in_rev-vdW-DF2": {"apart": {"SiH2Cl*": "Si to 1 Si", "H*": "H to 1 Si", "SiHCl*": "Si to 2 Si"}, "along_the_path": {"before": {"eV_against_the_top_on_the_structures_mesh": -0.31, "parting_Si1–H2_Å": 1.59, "bonded": "Si to 1 Ni and 1 Si; H to 1 Ni"}, "top": {"eV_against_the_top_on_the_structures_mesh": 0.0, "parting_Si1–H2_Å": 2.12, "bonded": "Si to 1 Ni and 1 Si; H to 1 Ni"}, "after": {"eV_against_the_top_on_the_structures_mesh": -0.27, "parting_Si1–H2_Å": 2.97, "bonded": "Si to 1 Ni and 2 Si; H to 1 Ni and 1 Si"}}, "at_the_top": {"bonds_to_the_slab_Å": {"Si1–Ni(s)": [2.29], "Si1–Si(s)": [2.29], "H2–Ni(s)": [1.52]}, "own_bonds_Å": {"Si1–H3": 1.49, "Si1–Cl4": 2.08}, "bader_charge_e": -0.04, "bader_charges_e": {"Si1": 1.51, "H2": -0.18, "H3": -0.62, "Cl4": -0.74}, "work_function_eV": {"clean": 4.92, "with_it": 4.95}, "d_band_centre_of_the_bonded_atoms_when_clean_eV": -2.02, "largest_move_of_a_slab_atom_Å": 0.21, "wavenumbers_cm-1": "684i 36 73 138 228 318 451 497 519 734 1756 2146", "structure_Å": "Si1 0.00 0.00 1.85; H2 1.31 -1.49 1.09; H3 -1.11 -0.46 2.73; Cl4 1.57 0.51 3.12; Ni(s) 0.52 -1.03 -0.13; Si(s) -0.22 1.40 0.05"}}, "run_times": ["a search for a fragment's poses with the learned potential PET-MAD (94 atoms): 225 s on 16 vCPUs (AMD EPYC).", "a search for a step's saddles with the learned potential PET-MAD (94 atoms): 1,089 s on 16 vCPUs (AMD EPYC).", "rev-vdW-DF2 search for a saddle and its ends in our DFT code, with the learned potential PET-MAD choosing the steps (94 atoms): 654 s on 16 vCPUs (AMD EPYC).", "rev-vdW-DF2 relaxation of a slab in our DFT code (90 atoms): 40 s on 16 vCPUs (AMD EPYC).", "rev-vdW-DF2 single point on a slab in our DFT code, with a search for lower electronic states, 3 runs (90 to 94 atoms): 27 to 277 s each on 16 vCPUs (AMD EPYC).", "r²SCAN+rVV10 single point on a slab in our DFT code, with a search for lower electronic states, 2 runs (90 to 94 atoms): 126 to 213 s each on 16 vCPUs (AMD EPYC).", "optB88-vdW single point on a slab in our DFT code, with a search for lower electronic states, 2 runs (90 to 94 atoms): 44 s each on 16 vCPUs (AMD EPYC).", "RPBE single point on a slab in our DFT code, with a search for lower electronic states, 2 runs (90 to 94 atoms): 29 to 60 s each on 16 vCPUs (AMD EPYC).", "searches for saddles and their ends with a learned potential, and not DFT (94 atoms): 12 s on one shared H100.", "rev-vdW-DF2 force constants of an adsorbate by finite differences in our DFT code (94 atoms): 399 s on 16 vCPUs (AMD EPYC)."]}